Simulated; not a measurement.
{"formula": "Ba2ScAlTe5", "space_group": "Cmc2_1", "property": "large polarons", "method": {"name": "r²SCAN+rVV10, by Fröhlich's model and Feynman's solution of it, from the band masses, the Born charges and the vibrations at Γ, with the response to a field in r²SCAN", "program": "dft", "known_error": "In our tests on six simple semiconductors and halides, the electrons' coupling lay within 20% of the value that follows from measurements in five (listed by Devreese, arXiv:cond-mat/0004497) and was half of it in CuCl (whose measured phonon we took from memory), and holes, edges of d or f bands and compounds of Pb, Bi or Po weren't tested."}, "notes": ["Spin–orbit coupling is left out. Where an edge is made of the levels of Te, other than s levels, it can change that carrier's mass severalfold, and the other values change with the mass.", "Masses are in electron masses, at the polar phonons' energy from each band edge, and α is the Fröhlich coupling. The model leaves out short-range forces, which can trap a carrier whatever its α.", "Here k is in the reciprocal vectors of the cell that is given.", "The remaining notes are on the crystal's structure and ground state.", "The gap in r²SCAN+rVV10 is typically 20 to 30% too narrow, by our tests.", "With spin–orbit coupling a gap in r²SCAN+rVV10 is usually too narrow, so it needn't be nearer the real one than the gap without."], "caution": "Some of these results are doubtful; see the notes after them.", "values": {"electron_frohlich_coupling": null, "electron_polaron_binding_meV": null, "electron_polaron_mass_m_e": null, "hole_frohlich_coupling": null, "hole_polaron_binding_meV": null, "hole_polaron_mass_m_e": null, "mean_longitudinal_polar_phonon_meV": null}, "structure": {"cell": {"a": 4.408, "b": 19.972, "c": 14.038}, "sites": [["Ba", "4a", 0, 0.1219, 0], ["Ba", "4a", 0, 0.1288, 0.3675], ["Sc", "4a", 0, 0.2065, 0.6626], ["Al", "4a", 0, 0.4367, 0.2573], ["Te", "4a", 0, 0.0496, 0.6493], ["Te", "4a", 0, 0.2952, 0.0271], ["Te", "4a", 0, 0.3093, 0.3109], ["Te", "4a", 0, 0.3479, 0.6819], ["Te", "4a", 0, 0.5004, 0.4161]], "relaxed_in": "r²SCAN+rVV10", "starting_structure": "a calculated one from the Alexandria database"}, "ground_state": {"method": "r²SCAN+rVV10", "program": "dft", "energy_above_hull_meV_per_atom": 7, "magnetic_order": "none"}, "notes_on_the_results": {"notes": ["A polar vibration is so soft that the coupling depends on small errors in the forces. The lowest polar one lies at 24 cm⁻¹, and its kinetic energy is 66% Te and 28% Ba. Adding (2.5 meV)² to the square of each vibration's energy changes the coupling by more than our limit of 8%.", "ε∞ is 7.19 and ε₀ is 14.2, and 1/ε∞ − 1/ε₀, as a mean over directions, is 0.0685. The longitudinal polar modes that screen most lie between 6 and 35 meV. One mean stands for them only roughly. Of all this, only ε∞ counts as a value.", "Electrons, at the zone-boundary point k = (0, 1, 0): the conductivity mass is 0.50, and α uses ⟨√m⟩² = 0.58. Summed over the polar modes, α is 1.54, and with a mean phonon of 18 meV the length √(ħ/2mω) is 19.4 Å. The polaron is bound by 27.5 meV, and its mass is 0.70. With the band's anisotropy, the coupling is taken to add to the polaron's mass as α = 1.74 would in a round band. By direction and band, the masses run from about 0.27 to 1.4 or more, so one mass stands for them only roughly. None of these numbers for the electrons counts as a value, since they rest on that soft vibration.", "Holes, at Γ: the conductivity mass is 0.56, and α uses ⟨√m⟩² = 0.71. Summed over the polar modes, α is 1.67, and with a mean phonon of 18 meV the length √(ħ/2mω) is 17.3 Å. The polaron is bound by 30.7 meV, and its mass is 0.90. With the band's anisotropy, the coupling is taken to add to the polaron's mass as α = 2.40 would in a round band. By direction and band, the masses run from about 0.19 to 1.8 or more, so one mass stands for them only roughly. None of these numbers for the holes counts as a value, since they rest on that soft vibration.", "With so narrow a calculated gap, ε∞ and a light band's mass can be far off, and the polarons' values with them."]}, "run_times": {"this_property": ["r²SCAN+rVV10 finite-difference Γ-point phonons with their ground state (18 atoms, 81 k-points): 17 min on 16 vCPUs (Intel Xeon).", "r²SCAN DFPT permittivity and Born charges with their ground state (18 atoms, 81 k-points, further k-points of its own for the field's response): 3.1 min on 16 vCPUs (Intel Xeon).", "r²SCAN+rVV10 single point with band energies, 2 runs (18 atoms, 20 k-points, bands at 56 k-points): 48 to 76 s each on 16 vCPUs (Intel Xeon).", "Together these used 5.9 vCPU-hours."]}}